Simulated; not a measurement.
{"formula": "LaPdSbO6", "space_group": "P312", "property": "orbital make-up of the electronic states", "method": {"name": "r²SCAN, with Löwdin's projections of the states", "program": "our DFT code", "known_error": "In our tests on 61 crystals, our DFT code and VASP agreed within 0.05 eV on a centre and 1 point on a share nine times in ten, but another choice of orbitals often changes a share by 10 to 60% of itself, and typically moves a centre by 0.1 eV, or by 0.3 for an early metal's d and 0.7 for a metal's p."}, "notes": ["Our DFT code projects the states on free atoms' orbitals, made orthogonal by Löwdin's method, and our own script averages over energy, so counts and shares are approximate.", "A shell's centre is the mean energy of the middle 80% of its filled states, over all its element's atoms, and its marks are the means around their 10% and 90% points. Its count includes its share of the bonds, so a formally empty shell has one too.", "What a shell has below the lowest energy that is counted, as in the 2s bands of N, O and F, is left out, so its count can be short.", "Energies are from the valence-band top, and states are counted down to −12 eV, or −17 for Sb 5s. A shell may have gaps between its marks, so its centre is a mean and needn't be a level. Weight in a distant band can pull a mark far out, and the centre too.", "The shares of the highest filled and the lowest empty state are means over any states that are degenerate with them. Those within 0.3 eV can differ, since a flatter band nearby can outweigh that state.", "The rest of the states lies in shells that aren't named, such as most elements' outer s, or in no orbital, as between the atoms. Most metals' empty p shells aren't projected on, so their neighbours' counts and shares take in part of that weight.", "The d shell of La is wide enough to take in part of the neighbours' states, so its weight in the filled states can be too high.", "The f shell of La is empty in the free atom, so its count is mixed in from other states, and its weight in the filled states depends much on the projection.", "These states are calculated without spin–orbit coupling, which would split Sb 5p.", "The remaining notes are on the crystal's structure and ground state.", "In our tests on compounds of Rh, Ir, Pd, Pt or Au with oxygen or a halogen, the gap in r²SCAN was typically 30 to 50% narrower than HSE06's, which may itself be too wide."], "structure": {"cell": {"a": 5.232, "c": 5.237}, "sites": [["La", "1a", 0, 0, 0], ["Pd", "1d", "1/3", "2/3", 0.5], ["Sb", "1f", "2/3", "1/3", 0.5], ["O", "6l", 0.3673, 0.0014, 0.7107]], "relaxed_in": "r²SCAN", "starting_structure": "a calculated one, made by putting other elements into a structure from the Materials Project or the Crystallography Open Database and relaxing it with the learned potential PET-OMat"}, "values": {"filled_shells": {"La 5d": {"electrons_per_atom": 1.0, "centre_eV": -2.91, "lower_mark_eV": -5.5, "upper_mark_eV": -0.8}, "La 4f": {"electrons_per_atom": 0.2, "centre_eV": -1.83, "lower_mark_eV": -4.5, "upper_mark_eV": -0.3}, "Pd 4d": {"electrons_per_atom": 7.8, "centre_eV": -3.39, "lower_mark_eV": -5.6, "upper_mark_eV": -0.3}, "Sb 5s": {"electrons_per_atom": 0.7, "centre_eV": -7.6, "lower_mark_eV": -8.2, "upper_mark_eV": -4.5}, "Sb 5p": {"electrons_per_atom": 1.0, "centre_eV": -4.5, "lower_mark_eV": -5.7, "upper_mark_eV": -2.0}, "O 2p": {"electrons_per_atom": 4.9, "centre_eV": -2.48, "lower_mark_eV": -5.4, "upper_mark_eV": -0.6}}, "shares_within_0.3_eV_of_the_valence_band_top_percent": {"O 2p": 67, "Pd 4d": 29, "La 5d": 1, "La 4f": 1, "Sb 5p": 1, "the rest": 2}, "shares_within_0.3_eV_of_the_conduction_band_bottom_percent": {"Pd 4d": 42, "O 2p": 42, "La 5d": 4, "Sb 5p": 2, "La 4f": 1, "the rest": 9}, "shares_of_the_highest_filled_state_percent": {"O 2p": 68, "Pd 4d": 28, "La 4f": 1, "Sb 5p": 1, "La 5d": 1, "the rest": 2}, "shares_of_the_lowest_empty_state_percent": {"Pd 4d": 45, "O 2p": 37, "La 5d": 5, "Sb 5p": 2, "the rest": 11}}, "ground_state": {"method": "r²SCAN", "program": "our DFT code", "energy_above_hull_meV_per_atom": 0, "magnetic_order": "none"}, "run_times": {"this_property": ["Our DFT code, r²SCAN single point with density of states (9 atoms, 180 k-points, 1,584-point k-mesh for the density of states): 11 s on 16 vCPUs (AMD EPYC)."]}}